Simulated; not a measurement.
{"formula": "U2Pd2In", "space_group": "P4/mbm", "property": "a calculation that gave no result", "of": {"calculation": "a solute", "settings": {"element": "Rh", "on": "any", "vacancy": false}}, "method": {"name": "a solute, for the crystal as relaxed in r²SCAN", "program": "dft"}, "notes": ["The remaining notes are on the crystal's structure and ground state.", "A partly filled 5f shell has several states in r²SCAN, and a calculation can end in one that is up to 0.1 eV per atom above the lowest, with another gap and another ranking of the magnetic orders. In our tests, r²SCAN's volumes for metals with moments on uranium ran from 4% too small to 7% too large.", "DFT can miss strong correlation in the 5f bands of uranium, so the real states at the Fermi level may be quite different.", "r²SCAN can give a metal moments that are too large, or that the real one lacks, and can choose the wrong order."], "caution": "Some of these results are doubtful; see the notes after them.", "structure": {"cell": {"a": 7.682, "c": 3.864}, "sites": [["U", "4g", 0.1726, 0.6726, 0], ["Pd", "4h", 0.3695, 0.8695, 0.5], ["In", "2b", 0, 0, 0.5]], "relaxed_in": "r²SCAN", "starting_structure": "a calculated one from the Materials Project"}, "ground_state": {"method": "r²SCAN", "program": "dft", "energy_above_hull_meV_per_atom": 38, "magnetic_order": "antiferromagnetic"}, "notes_on_the_results": {"notes": ["Those differ slightly, which adds to the error of any difference between the runs, and can by itself fail a check.", "It was stopped before it finished.", "The remaining notes are on the crystal's structure and ground state.", "The ground state's moments on uranium are the spins alone, without the orbital moments that spin–orbit coupling brings. The real moments on uranium, and their order, may be quite different, and in many such metals they vanish."]}, "run_times": {"this_calculation": ["Choice of a supercell: 2 s on 16 vCPUs (AMD EPYC).", "r²SCAN single point, 5 runs (spin-polarised): from 2.5 min (10 atoms, 648 k-points) to 69 min (60 atoms, 3×3×3 k-mesh) on 16 vCPUs (Intel Xeon), summing to 2.1 h.", "r²SCAN single point, 7 runs (60 atoms, spin-polarised): from 90 min to 2.8 h (both of those: 3×3×3 k-mesh) on 32 vCPUs (Intel Xeon), summing to 14 h.", "r²SCAN relaxation in a fixed cell, 6 runs (60 atoms, 3×3×3 k-mesh, spin-polarised): from 54 min (4 steps) to 4.6 h (8 steps) on 16 vCPUs (Intel Xeon), summing to 13 h.", "r²SCAN relaxation in a fixed cell, with its SCF unconverged (60 atoms, 3×3×3 k-mesh, spin-polarised): 54 min on 16 vCPUs (Intel Xeon).", "r²SCAN relaxation in a fixed cell, out of memory (60 atoms, 3×3×3 k-mesh, spin-polarised): 4 s on 32 vCPUs (Intel Xeon).", "r²SCAN single point, with its SCF unconverged, 4 runs (60 atoms, 3×3×3 k-mesh, spin-polarised): 40 to 59 min each on 16 vCPUs (Intel Xeon), summing to 3.1 h.", "r²SCAN single point, with its SCF unconverged, 2 runs (60 atoms, 108 k-points, spin-polarised): 2.4 h each on 32 vCPUs (Intel Xeon).", "r²SCAN relaxation in a fixed cell, 3 runs (60 atoms, 3×3×3 k-mesh, spin-polarised): from 21 min (7 steps) to 1.7 h (11 steps) on 16 vCPUs, summing to 2.7 h.", "r²SCAN single point, out of memory, 2 runs (60 atoms, 108 k-points, spin-polarised): 6 to 9 s each on 32 vCPUs (Intel Xeon).", "r²SCAN single point, 2 runs (60 atoms, 3×3×3 k-mesh, spin-polarised): 31 to 35 min each on 16 vCPUs (Intel Xeon).", "r²SCAN single point (60 atoms, 108 k-points, spin-polarised): 48 min on 32 vCPUs (Intel Xeon).", "Together these used 979 vCPU-hours."]}}